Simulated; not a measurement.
{"formula": "TiCr6Mn2", "space_group": "C2/m", "property": "plasma frequency and Fermi velocity", "method": {"name": "r²SCAN", "program": "The DFT code and BoltzTraP2 26.3.1", "known_error": "In our tests on 28 metals, its plasma frequencies missed the measured ones by 13% in the median and were mostly too high, most of all in the magnets Fe and FeSn, at 1.7 and 2.6 times the measured."}, "notes": ["BoltzTraP2 interpolated the bands from 629 irreducible k-points. The sums over the Fermi surface are at 300 K, without spin–orbit coupling. The plasma frequency is Drude's, unscreened. All electrons are taken to have one mean free path λ, which isn't calculated. Correlations that make electrons heavier are left out.", "These are the figures of the magnetic order that is given, and can change much with that order.", "The remaining notes are on the crystal's structure and ground state.", "r²SCAN puts the magnetic metals Cr, Fe and Co too low in energy beside many of their compounds, so one that has been made can seem unstable, most of all where that element is among its competing phases.", "r²SCAN can give a metal moments that are too large, or that the real one lacks, and can choose the wrong order.", "r²SCAN's large moments on Cr made several metals' volumes over 5% too large in our tests."], "values": {"plasma_frequency_eV": 2.49, "rms_fermi_velocity_1e5_m_per_s": 2.73, "resistivity_times_mean_free_path_1e-16_ohm_m2": 23.1, "lowest_plasma_frequency_eV": 1.67, "highest_plasma_frequency_eV": 3.04, "resistivity_times_mean_free_path_along_best_axis_1e-16_ohm_m2": 15.9, "resistivity_times_mean_free_path_along_worst_axis_1e-16_ohm_m2": 48.5}, "structure": {"cell": {"a": 9.502, "b": 2.983, "c": 9.054, "beta": 108.84}, "sites": [["Ti", "2a", 0, 0, 0], ["Cr", "4i", 0.0015, 0, 0.6647], ["Cr", "4i", 0.333, 0, 0.114], ["Cr", "4i", 0.3344, 0, 0.4469], ["Mn", "4i", 0.3308, 0, 0.7749]], "relaxed_in": "r²SCAN", "starting_structure": "a calculated one from the Alexandria database"}, "ground_state": {"method": "r²SCAN", "program": "dft", "energy_above_hull_meV_per_atom": 56, "magnetic_order": "antiferromagnetic"}, "notes_on_the_results": {"notes": ["The plasma frequency is 3.04 eV along b, 2.56 at 2° from c and 1.67 at 2° from the normal to the bc plane, with a root mean square of 2.49. On their own k-mesh, these sums have 0.43 states per eV and atom at the Fermi level.", "The resistivity times λ is 15.9 × 10⁻¹⁶ Ω m² along b, 21.7 at 2° from c and 48.5 at 2° from the normal to the bc plane, with a harmonic mean of 23.1."]}, "run_times": {"this_property": ["r²SCAN single point with band energies, 6 runs (18 atoms, 390 k-points, spin-polarised): from 63 s (bands at 88 k-points) to 1.9 min (bands at 320 k-points) on 16 vCPUs (AMD EPYC), summing to 8.5 min.", "BoltzTraP2, band interpolation and Boltzmann transport, 3 runs (18 atoms, 26 bands): from 4 s (88 irreducible k-points) to 6 s (629 irreducible k-points) on 4 vCPUs (AMD EPYC), summing to 14 s.", "Together these used 2.3 vCPU-hours."]}}